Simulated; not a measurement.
{"formula": "C14H10O8", "space_group": "C2/c", "property": "electric field gradients and quadrupole couplings", "method": {"name": "r²SCAN+rVV10", "program": "dft", "known_error": "In our tests on 74 crystals, 83 quadrupole couplings of various elements lay typically 10% from the measured ones, and within 25% four times in five, though small ones can be far off."}, "notes": ["The gradients are for atoms at rest. Vzz is the tensor's principal value of largest size. A coupling is the size of eQVzz/h, for the isotope's tabulated quadrupole moment Q (Stone, IAEA, INDC(NDS)-0833, 2021). A site's number counts its element's sites in the structure's order.", "Our tests had no ²H. Where water or a CH₃, NH₃ or NH₄ group turns, a measured coupling is an average, and can be far smaller."], "caution": "The crystal's structure or ground state is in some doubt; see the notes after the results.", "structure": {"cell": {"a": 12.074, "b": 7.935, "c": 13.63, "beta": 108.42}, "sites": [["C", "8f", 0.0095, 0.2412, 0.3059], ["C", "8f", 0.0472, 0.2134, 0.5311], ["C", "8f", 0.0591, 0.1978, 0.643], ["C", "8f", 0.0491, 0.3054, 0.0365], ["C", "8f", 0.0669, 0.3123, 0.151], ["C", "8f", 0.1081, 0.1528, 0.3738], ["C", "8f", 0.1224, 0.1409, 0.4874], ["H", "8f", 0.0266, 0.2064, 0.8465], ["H", "8f", 0.1009, 0.0792, 0.6744], ["H", "8f", 0.113, 0.2988, 0.6886], ["H", "8f", 0.2036, 0.4395, 0.1632], ["H", "8f", 0.2565, 0.0045, 0.5003], ["O", "8f", 0.1211, 0.381, 0.0055], ["O", "8f", 0.1602, 0.3925, 0.2071], ["O", "8f", 0.1811, 0.0795, 0.3432], ["O", "8f", 0.2125, 0.0524, 0.5435]], "relaxed_in": "r²SCAN+rVV10", "starting_structure": "a measured one from the Crystallography Open Database"}, "values": {"sites": {"C1": {"Vzz_1e21_V_per_m2": -0.68, "asymmetry": 0.14}, "C2": {"Vzz_1e21_V_per_m2": 1.37, "asymmetry": 0.43}, "C3": {"Vzz_1e21_V_per_m2": 1.21, "asymmetry": 0.36}, "C4": {"Vzz_1e21_V_per_m2": 4.1, "asymmetry": 0.41}, "C5": {"Vzz_1e21_V_per_m2": -3.65, "asymmetry": 0.56}, "C6": {"Vzz_1e21_V_per_m2": 4.16, "asymmetry": 0.32}, "C7": {"Vzz_1e21_V_per_m2": -3.58, "asymmetry": 0.37}, "H1": {"Vzz_1e21_V_per_m2": 2.8, "asymmetry": 0.04, "isotope": "2H", "quadrupole_coupling_size_MHz": 0.193, "highest_NQR_line_MHz": 0.147}, "H2": {"Vzz_1e21_V_per_m2": 2.76, "asymmetry": 0.03, "isotope": "2H", "quadrupole_coupling_size_MHz": 0.191, "highest_NQR_line_MHz": 0.145}, "H3": {"Vzz_1e21_V_per_m2": 2.76, "asymmetry": 0.04, "isotope": "2H", "quadrupole_coupling_size_MHz": 0.191, "highest_NQR_line_MHz": 0.145}, "H4": {"Vzz_1e21_V_per_m2": 3.27, "asymmetry": 0.09, "isotope": "2H", "quadrupole_coupling_size_MHz": 0.226, "highest_NQR_line_MHz": 0.174}, "H5": {"Vzz_1e21_V_per_m2": 3.28, "asymmetry": 0.08, "isotope": "2H", "quadrupole_coupling_size_MHz": 0.227, "highest_NQR_line_MHz": 0.175}, "O1": {"Vzz_1e21_V_per_m2": -17.0, "asymmetry": 0.09, "Vzz_axis": "at 89° to its shortest bond (to C)", "isotope": "17O", "quadrupole_coupling_size_MHz": 10.5, "highest_NQR_line_MHz": 3.15}, "O2": {"Vzz_1e21_V_per_m2": 13.2, "asymmetry": 0.3, "Vzz_axis": "at 44° to the line to its nearest atom, an H", "isotope": "17O", "quadrupole_coupling_size_MHz": 8.16, "highest_NQR_line_MHz": 2.41}, "O3": {"Vzz_1e21_V_per_m2": -16.9, "asymmetry": 0.08, "Vzz_axis": "at 89° to its shortest bond (to C)", "isotope": "17O", "quadrupole_coupling_size_MHz": 10.5, "highest_NQR_line_MHz": 3.14}, "O4": {"Vzz_1e21_V_per_m2": 13.2, "asymmetry": 0.3, "Vzz_axis": "at 44° to the line to its nearest atom, an H", "isotope": "17O", "quadrupole_coupling_size_MHz": 8.17, "highest_NQR_line_MHz": 2.41}}}, "ground_state": {"method": "r²SCAN+rVV10", "program": "dft", "energy_above_hull_meV_per_atom": 248, "magnetic_order": "none"}, "notes_on_the_results": {"notes": ["By Löwdin's projections, O1's p orbital along the axis of Vzz holds 1.85 electrons, and the two across it 1.45 each on average; O3's p orbital along the axis of Vzz holds 1.85 electrons, and the two across it 1.45 each on average; O4's p orbital along the axis of Vzz holds 1.34 electrons, and the two across it 1.73 each on average. These counts move charge from anions to cations, so they compare only between sites with like neighbours, and to about 0.03 electron. In our tests such counts followed large changes of a gradient, but not always those of about 10%.", "The remaining notes are on the crystal's structure and ground state.", "Its volume ends 6% smaller than in the measured structure from which it began. The calculation leaves out thermal and zero-point expansion.", "In our tests on crystals of molecules, so narrow a gap in r²SCAN+rVV10 was typically 25 to 40% narrower than HSE06's, which may itself be too narrow."]}, "run_times": {"this_property": ["r²SCAN+rVV10 single point with electric field gradients (64 atoms, 75 k-points): 29 s on 16 vCPUs (Intel Xeon).", "r²SCAN+rVV10 single point (64 atoms, 75 k-points): 56 s on 16 vCPUs (Intel Xeon).", "Together these used 23 vCPU-minutes."]}}